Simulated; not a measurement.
{"property": "capture of carriers at a defect's level", "host": "4H-SiC", "formula": "SiC", "space_group": "P6_3mc", "defect": "Ga on a site of Si next to a vacancy of Si", "symbol": "Ga_Si–v_Si", "level": "(-1/-2)", "lies_on": "the hexagonal site of Si and the hexagonal site of Si", "series": ["Capture at the levels of Ga_Si–v_Si in 4H-SiC", "Capture at the (-1/-2) level of Ga_Si in 4H-SiC, alone and with a neighbouring defect", "Capture at the (-1/-2) level of v_Si in 4H-SiC, alone and with a neighbouring defect"], "method": "Every value is calculated by DFT, and not measured, in our plane-wave PAW DFT code. Each is under its method's name: the screened hybrid HSE06; DD-r²SCAN, which is r²SCAN with a share of 1/ε∞ = 0.151 of unscreened exact exchange; the middle-range hybrid HISS; or plain r²SCAN, whose gap is too narrow. The cell has 160 sites, on r²SCAN's lattice, with a shifted 2×2×2 k-mesh and smooth cutoffs centred on 390 eV (HSE06, DD-r²SCAN, HISS and r²SCAN). Each charge's start came from a search of many sites, shapes and spins in r²SCAN and HSE06, on an earlier build. HSE06 relaxed those starts. To find two states that a downhill path joins, one charge's structure is then given the other charge and relaxed. Each method relaxed both states at those spins, and followed each along the line through the minima, with closed shells kept unpolarised. Lower electronic states were searched for at both minima's structures, and not at the other points. The points take a looser SCF tolerance than the default, which moved a test's energy by under 0.2 meV. Where the carrier leaves its orbital on the defect, the difference of the two curves is extended as a straight line. Levels have Kumagai and Oba's correction (Phys. Rev. B 89, 195205), and count from that method's own band edges. The ions beyond the cell are added, as a second vibration that a point charge displaces, to the relaxation energies, Huang–Rhys factors, light, barriers and cross-sections. Cross-sections follow Alkauskas, Yan and Van de Walle (Phys. Rev. B 90, 075202), on each method's anharmonic curves. All take HSE06's electron–phonon coupling with the bands within 26 meV of the edge, uncorrected for the cell's charge, and a point charge's Sommerfeld factor at HSE06's harmonic mean mass. That analysis is by our own code. There is no spin–orbit coupling, dispersion term, vibrational entropy or narrowing of the gap by vibrations.", "lab_check": {"result": "This kind missed most of the marks that were set before it was compared with measurements. Only its levels passed. The figures are HSE06's, mostly for Si, Ge and GaN, and no gate oxide or silicon nitride was checked.", "levels": "Passed in HSE06 and DD-r²SCAN, and missed in the other two. 55 of 57 were found, and missed by 0.13 eV on average (10% of the gap), and by up to 0.67. DD-r²SCAN's missed by 0.13, HISS's by 0.18 and r²SCAN's by 0.28. Differences within a host missed by 0.14 eV, which is 90% of their mean size, though those over 0.2 eV had the right sign in 93% of pairs. The only three in oxides (Ga₂O₃ and ZnO) were all about 0.4 eV too shallow (34 to 71% of their depth). HSE06's gaps of GaN and AlN are 8% too narrow, and the other hybrids' 5 to 16% too wide. Oxides' gaps may be further off.", "relaxation_energies": "Missed. 20 were too large by 0.17 eV on average (53% of the measured mean), as an offset and not a factor, and the other hybrids' were larger still. In GaN about 0.07 eV of that comes from how the measured ones are defined. Changes within a host were good to 28%, and those over 0.1 eV had the right sign in 96% of pairs. Ten phonon energies were 37% too low, largely as they leave out the ions beyond the cell.", "light": "Missed. All 16 energies were too low, by 0.45 eV on average (17%; DD-r²SCAN's missed by 12% and HISS's by 11%) and by up to 1.3 in ZnO, though changes over 0.2 eV within a host all had the right sign. Ten widths in GaN were within 11% on average, but their order was unreliable.", "cross_sections": "Missed badly. 30 of 44 got a value. The 16 that release under three times their relaxation energy were off by a median factor of 10, and by up to 10⁵. The other 14 were off by a median factor of about 6,000, and by up to 10¹⁰ or more, nearly all too low, as were all 7 at attractive centres.", "barriers": "Missed. The cross-sections' own had a value for only 11, which missed by 0.02 eV on average, or as much as their size. Of the 16 classical barriers on the curves, 8 were under 0.1 eV, and the rest were 0.12 to 2.3 eV. So a high barrier or a small cross-section here doesn't show that the real capture is slow."}, "known_error": "A random sample, of 69 levels of 25 defects, was repeated in HSE06 in a cell about twice as large, at one k-point. In gaps over 2 eV the levels moved by 0.3% of the gap on average, the relaxation energies by 1.5% of their mean and the barriers by 5% of theirs. In narrower gaps those were 1.3%, 7% and 27%, the last mostly in a few cases. Cross-sections typically moved under twofold, but at worst by over 10⁵ (in Ge). By the later, fuller set of those repeats, about one in nine distances between the minima, and one in seven Huang–Rhys factors, moved by 10% or more. Searching 26 crossings in all coordinates changed their barriers by about 20% of their mean, and lowered 5 by over 0.1 eV. In a small cell, VASP's HSE06 repeated 172 sums of the two relaxation energies to 0.3% of their mean in the wider gaps, and to 0.5% in the narrower. In one more it ended in another electronic state, and was 55% higher. A barrier that rests on an extended curve is rough. Searching 61 defects again, with three times the random moves, found a lower state at 7 of their 183 stable charges (4%).", "definitions": "Q is the mass-weighted distance along the straight line from the higher charge's minimum (x = 0) to the lower's (x = 1). A charge's relaxation energy is its energy at the other's structure above its own minimum. Its phonon energy is from the cell's curvature along Q about that minimum, and its Huang–Rhys factor counts the phonons in its relaxation. A barrier on the curves is the least classical energy at which the two states meet, with the carrier at its band's edge. Tunnelling or a crossing off the line can make a real activation energy far lower, and a repulsive centre's field adds to it. Marcus's is (released − λ)²/4λ, for the mean relaxation energy λ, where the two are within twofold. A capture is inverted if it releases more than the final charge's relaxation energy. Light's energies are vertical ones, between the level and that band's edge. They're given where they lie in the gap and both charges keep the carrier on the defect, and don't show that it glows. A width is at half height, for a Gaussian. It takes one vibration along the line for all those in the cell, and so is narrower than they would give wherever soft and stiff ones both take part. A cross-section is for direct capture by many phonons alone, into one final structure, and is the coefficient over √(3kT/m), with the density-of-states mass. It leaves out capture through excited or hydrogen-like states, other vibrations, Auger capture and light, so a real one can be far larger. The carrier is taken to be in its band, though many oxides trap holes by themselves. A host's atom between the sites, with an empty site beside it, has sometimes just swung aside by about 1 Å, with its bonds whole. A small v is a vacancy.", "notes_with_values_in_HSE06_unless_they_name_another_method": ["Some of these results are doubtful; see the notes after them."], "band_gap_eV": {"HSE06": 3.14, "DD-r²SCAN": 3.5, "HISS": 3.68, "r²SCAN": 2.61}, "level_above_valence_band_eV": {"HSE06": 1.74, "DD-r²SCAN": 1.93, "HISS": 2.21, "r²SCAN": 1.36}, "distance_between_the_minima_u½Å": {"HSE06": 0.66, "DD-r²SCAN": 0.66, "HISS": 0.7, "r²SCAN": 0.59}, "longest_move_of_an_atom_Å": {"HSE06": 0.06, "DD-r²SCAN": 0.07, "HISS": 0.07, "r²SCAN": 0.05}, "part_of_each_relaxation_energy_from_ions_beyond_the_cell_eV": 0.09, "states": [{"charge": -1, "net_spin_μB": 2, "structure_in_HSE06": "One Ga lies on a 4-fold site of Si, with 4 C at 1.96 to 2.03 Å. A 4-fold site of Si is empty, 3.04 Å from the Ga.", "relaxation_energy_eV": {"HSE06": 0.23, "DD-r²SCAN": 0.24, "HISS": 0.26, "r²SCAN": 0.21}, "phonon_energy_meV": {"HSE06": 52, "DD-r²SCAN": 54, "HISS": 55, "r²SCAN": 53}, "Huang_Rhys_factor": {"HSE06": 3.4, "DD-r²SCAN": 3.5, "HISS": 3.9, "r²SCAN": 2.9}}, {"charge": -2, "net_spin_μB": 3, "structure_in_HSE06": "One Ga lies on a 4-fold site of Si, with 4 C at 1.94 to 2.03 Å. A 4-fold site of Si is empty, 3.04 Å from the Ga.", "relaxation_energy_eV": {"HSE06": 0.23, "DD-r²SCAN": 0.24, "HISS": 0.26, "r²SCAN": 0.21}, "phonon_energy_meV": {"HSE06": 52, "DD-r²SCAN": 53, "HISS": 54, "r²SCAN": 54}, "Huang_Rhys_factor": {"HSE06": 3.4, "DD-r²SCAN": 3.5, "HISS": 3.9, "r²SCAN": 3.0}}], "electron_capture": {"reaction": "Ga_Si–v_Si(-1) + e⁻ → Ga_Si–v_Si(-2)", "centre": "repulsive", "energy_released_eV": {"HSE06": 1.4, "DD-r²SCAN": 1.57, "HISS": 1.47, "r²SCAN": 1.25}, "Marcus's_barrier_eV": {"HSE06": 1.49, "DD-r²SCAN": 1.86, "HISS": 1.41, "r²SCAN": 1.31}, "emitted_light_eV": {"HSE06": 1.17, "DD-r²SCAN": 1.33, "HISS": 1.22, "r²SCAN": 1.04}, "its_width_at_0_K_eV": {"HSE06": 0.32, "DD-r²SCAN": 0.32, "HISS": 0.33, "r²SCAN": 0.31}, "absorbed_light_that_frees_the_carrier_eV": {"HSE06": 1.63, "DD-r²SCAN": 1.81, "HISS": 1.74, "r²SCAN": 1.46}, "doubts_on_the_cross_section": "In HSE06 the capture releases over three times its relaxation energy, where one vibration gives far too little, and other routes usually take over.", "direct_multiphonon_cross_section_at_300_K_cm²": {"HSE06": "under 1e-24", "DD-r²SCAN": "under 1e-24", "HISS": "under 1e-24", "r²SCAN": "under 1e-24"}, "in_HSE06": {"coupling_eV_per_u½Å": 0.0022, "coupling_taken_at": "Ga_Si–v_Si(-2)", "Sommerfeld_factor_at_300_K": 0.014}}, "hole_capture": {"reaction": "Ga_Si–v_Si(-2) + h⁺ → Ga_Si–v_Si(-1)", "centre": "attractive", "energy_released_eV": {"HSE06": 1.74, "DD-r²SCAN": 1.93, "HISS": 2.21, "r²SCAN": 1.36}, "barrier_on_the_curves_eV": {"HSE06": "over 2.5", "DD-r²SCAN": "over 2.5", "HISS": "over 2.5"}, "Marcus's_barrier_eV": {"HSE06": 2.49, "DD-r²SCAN": "over 2.5", "HISS": "over 2.5", "r²SCAN": 1.59}, "emitted_light_eV": {"HSE06": 1.51, "DD-r²SCAN": 1.69, "HISS": 1.94, "r²SCAN": 1.15}, "its_width_at_0_K_eV": {"HSE06": 0.32, "DD-r²SCAN": 0.32, "HISS": 0.34, "r²SCAN": 0.31}, "absorbed_light_that_frees_the_carrier_eV": {"HSE06": 1.97, "DD-r²SCAN": 2.17, "HISS": 2.47, "r²SCAN": 1.57}, "doubts_on_the_cross_section": "In HSE06 the capture releases over three times its relaxation energy, where one vibration gives far too little, and other routes usually take over. An attractive centre often captures much faster through its hydrogen-like states.", "direct_multiphonon_cross_section_at_300_K_cm²": {"HSE06": 3.4e-23, "DD-r²SCAN": "under 1e-24", "HISS": "under 1e-24", "r²SCAN": 3.2e-20}, "in_HSE06": {"coupling_eV_per_u½Å": 0.036, "coupling_taken_at": "Ga_Si–v_Si(-1)", "Sommerfeld_factor_at_300_K": 27.0, "coefficient_at_300_K_cm³_per_s": 3.1e-16, "cross_section_cm²": {"150 K": 3.3e-23, "450 K": 7.1e-23}, "its_activation_energy_near_300_K_eV": 0.03}}, "agreement_between_methods": {"the_level_lies": {"in the gap's upper half": "HSE06, DD-r²SCAN, HISS and r²SCAN"}, "the_lower_barrier_on_the_curves_is": {"the electron's": "HSE06, DD-r²SCAN, HISS and r²SCAN"}, "the_electron's_capture_is": {"inverted": "HSE06, DD-r²SCAN, HISS and r²SCAN"}, "the_hole's_capture_is": {"inverted": "HSE06, DD-r²SCAN, HISS and r²SCAN"}, "range_of_λ_among_the_hybrids_as_percent_of_its_mean": 13}, "atoms_in_HSE06": {"bonds_and_near_distances_that_change_most_Å_from_-1_to_-2": ["C7–C5 3.419 → 3.320", "C6–C5 3.421 → 3.326", "C6–C7 3.445 → 3.354", "Si1–C5 1.852 → 1.828", "Si4–C1 1.827 → 1.804", "Si2–C1 1.823 → 1.800", "C1–Ga1 1.961 → 1.945", "C6–Si3 1.844 → 1.829", "C7–Si5 1.842 → 1.827"], "shortest_distances_between_a_vacancy's_neighbours_Å": ["C–C 3.23 → 3.21 (3.08 in the perfect crystal)", "C–C 3.38 → 3.35 (3.08 in the perfect crystal)", "C–C 3.38 → 3.35 (3.09 in the perfect crystal)", "C–C 3.42 → 3.32 (3.09 in the perfect crystal)", "C–C 3.42 → 3.33 (3.08 in the perfect crystal)", "C–C 3.45 → 3.35 (3.09 in the perfect crystal)"], "columns": "atom | place at x = 0, in Å from the defect's middle | move to x = 1, in Å | moments at x = 0 and 1, in μB | Bader charges likewise", "nearest_atoms": ["Ga1 | -0.77 1.31 0.01 | 0.01 0.00 -0.01 | -0.02 0.04 | 1.34 1.34", "C1 | 0.87 0.55 -0.73 | 0.00 0.01 0.00 | -0.45 0.55 | -1.95 -2.07", "C2 | -2.41 0.41 -0.68 | 0.00 0.00 0.00 | 0.00 0.00 | -2.66 -2.67", "C3 | -0.77 1.36 2.00 | 0.00 0.00 0.00 | 0.00 0.00 | -2.66 -2.67", "C4 | -0.77 3.22 -0.68 | 0.00 0.01 0.00 | -0.02 0.03 | -2.64 -2.66", "C5 | 2.47 -2.27 -0.71 | -0.05 0.01 0.03 | 0.55 0.43 | -2.28 -2.43", "C6 | -0.95 -2.29 -0.72 | 0.04 0.01 0.03 | 0.58 0.48 | -2.27 -2.37", "C7 | 0.77 -1.30 2.10 | 0.00 -0.01 -0.05 | 0.58 0.48 | -2.26 -2.38", "Si1 | 2.30 -3.97 0.00 | 0.00 0.02 -0.01 | 0.05 0.04 | 2.86 2.87", "Si2 | 2.35 1.33 0.00 | -0.02 0.00 -0.01 | -0.04 0.06 | 2.87 2.87", "Si3 | -0.76 -3.98 0.00 | 0.01 0.02 0.00 | 0.06 0.04 | 2.87 2.87", "Si4 | 0.79 0.44 -2.56 | 0.00 0.01 0.02 | -0.04 0.06 | 2.88 2.88", "Si5 | 2.33 -2.20 2.51 | -0.02 0.01 -0.02 | 0.06 0.04 | 2.87 2.87"]}, "curves_in_HSE06": {"columns": "x | Q in u½Å | the cell's energy in eV above its own minimum, of Ga_Si–v_Si(-1) | of Ga_Si–v_Si(-2). Brackets mark a point that the curve leaves out, as one charge's electrons are changing their state there or before it, and a dash one that wasn't obtained.", "points": ["-4.30 | -2.82 | 2.597 | 3.884", "-3.15 | -2.07 | 1.399 | 2.398", "-2.06 | -1.35 | 0.600 | 1.312", "-1.00 | -0.65 | 0.140 | 0.560", "0.00 | 0.00 | 0.000 | 0.141", "0.25 | 0.16 | 0.009 | 0.079", "0.50 | 0.33 | 0.035 | 0.035", "0.75 | 0.49 | 0.079 | 0.009", "1.00 | 0.66 | 0.140 | 0.000", "2.00 | 1.31 | 0.555 | 0.140", "3.06 | 2.01 | 1.292 | 0.600", "4.15 | 2.72 | 2.338 | 1.400", "5.29 | 3.47 | 3.734 | 2.599"]}, "host_crystal": {"primitive_cell_Å": ["3.0779 0.0000 0.0000", "-1.5390 2.6655 0.0000", "0.0000 0.0000 10.0772"], "supercell_matrix": [[0, 4, 0], [2, -1, -1], [-5, -2, 0]], "nearest_image_Å": 12.3, "means_over_directions_in_r²SCAN": {"optical_permittivity": 6.64, "static_permittivity": 10.0, "mean_longitudinal_optical_phonon_meV": 121}, "masses_of_one_band_and_valley_in_HSE06": {"electron": {"density_of_states": 0.35, "harmonic_mean": 0.34}, "hole": {"density_of_states": 1.6, "harmonic_mean": 0.68}}}, "notes_on_the_results": {"notes_with_values_in_HSE06_unless_they_name_another_method": ["The search for starts, in HSE06 or r²SCAN, met a state well under its own lowest Ga_Si–v_Si(-1), at this charge or another, in which the host had rearranged further or another defect had formed. That state wasn't taken as a start.", "In the search for starts Ga_Si–v_Si(-1) had another spin within 0.1 eV, so its spin is undecided.", "Ga_Si–v_Si(-1) has opposed moments, and may be a broken-symmetry stand-in for its true spin state.", "In the search for starts this pair at -1 and -2 lay above its separated parts at every Fermi level, so there it isn't bound, and would last only while they can't move."]}, "run_times": ["HSE06 relaxation and search for lower electronic states in our DFT code, 3 runs (159 atoms): 22 to 25 s each on one H100.", "HSE06 in our DFT code: both charges' relaxations, the points of both curves, and the searches for lower electronic states (159 atoms): 188 s on one H100.", "HSE06 relaxation of the perfect supercell, and band edges in the primitive cell, in our DFT code (160 atoms): 12 s on one H200.", "HSE06 electron–phonon couplings with the band edges in our DFT code (159 atoms): 130 s on one H100.", "DD-r²SCAN in our DFT code: both charges' relaxations, the points of both curves, and the searches for lower electronic states (159 atoms): 218 s on one H100.", "DD-r²SCAN relaxation of the perfect supercell, and band edges in the primitive cell, in our DFT code (160 atoms): 15 s on one H100.", "HISS in our DFT code: both charges' relaxations, the points of both curves, and the searches for lower electronic states (159 atoms): 244 s on one H100.", "HISS relaxation of the perfect supercell, and band edges in the primitive cell, in our DFT code (160 atoms): 33 s on one H200.", "r²SCAN in our DFT code: both charges' relaxations, the points of both curves, and the searches for lower electronic states (159 atoms): 1,018 s on 32 vCPUs (AMD EPYC 9755).", "r²SCAN relaxation of the perfect supercell, and band edges in the primitive cell, in our DFT code (160 atoms): 17 s on 32 vCPUs (AMD EPYC)."]}